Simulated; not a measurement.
{"formula": "La4P2Se", "space_group": "R-3m", "property": "one free layer's structure and bands, and the energy to peel it off the crystal", "method": {"name": "r²SCAN+rVV10", "program": "dft", "known_error": "Layers with moments or a Hubbard U are all but untested against measurement, and in our tests of r²SCAN+rVV10 on others its exfoliation energies lay within the wide scatter of measurements for three crystals and 35% under the one measurement for a fourth, and of gapless layers only graphene has been compared, whose work function it put 0.3 eV too low."}, "notes": ["The layer's values leave out spin–orbit coupling.", "The free layer keeps the order of spins that it has within the crystal, and no other was tried.", "r²SCAN can give a metal moments that the real one lacks, so the layer's may be false, and so may the bands that it has with them.", "The layer was relaxed with about 14 Å of vacuum between its images, keeping its symmetry, and wasn't tested for distortions or unstable vibrations. Its cell is converged to about 0.3% by its stress, with any steps made between relaxations in fixed cells.", "The space group and the ground state are the bulk crystal's, as are the sizes of the errors in the later notes, though their warnings about the method hold for the layer too.", "The remaining notes are on the crystal's structure and ground state.", "r²SCAN+rVV10 can give a metal moments that are too large, or that the real one lacks, and can choose the wrong order."], "caution": "Some of these results are doubtful; see the notes after them.", "structure": {"free_layer": {"layer_group_in_its_standard_setting": "p-3m1", "cell": {"a": 4.198, "b": 4.198, "gamma": 120.0}, "columns": ["element", "x", "y", "height_Å", "moment_within_its_sphere_μB"], "atoms": [["La", 0.0, 0.0, -5.206, 0.21], ["La", 0.3333, 0.6667, -1.92, 0.04], ["La", 0.6667, 0.3333, 1.92, 0.04], ["La", 0.0, 0.0, 5.206, 0.21], ["P", 0.6667, 0.3333, -3.602, 0.0], ["P", 0.3333, 0.6667, 3.602, 0.0], ["Se", 0.0, 0.0, 0.0, 0.01]], "relaxed_in": "r²SCAN+rVV10"}, "bulk_crystal": {"cell": {"a": 4.232, "c": 41.12}, "sites": [["La", "6c", 0, 0, 0.1269], ["La", "6c", 0, 0, 0.2872], ["P", "6c", 0, 0, 0.42], ["Se", "3a", 0, 0, 0]], "relaxed_in": "r²SCAN+rVV10", "starting_structure": "a calculated one from the Alexandria database"}}, "values": {"exfoliation_energy_meV_per_Å2": 78.9, "exfoliation_energy_meV_per_atom": 175, "layer_band_gap_eV": 0.0, "layer_states_at_fermi_level_per_eV_per_atom": 0.8, "layer_work_function_eV": 3.2, "layer_magnetic_order": "ferromagnetic", "layer_net_moment_μB_per_formula_unit": 2.33, "layer_thickness_between_outermost_nuclei_Å": 10.41, "layer_strain_when_freed_percent": -0.8, "layer_spacing_in_the_crystal_Å": 13.71, "shortest_contact_between_layers_Å": 4.08}, "ground_state": {"method": "r²SCAN+rVV10", "program": "dft", "energy_above_hull_meV_per_atom": 46, "magnetic_order": "ferromagnetic", "kind_of_order_is_decided_in_this_method": false}, "notes_on_the_results": {"notes": ["Those differ slightly, which adds to the error of any difference between the runs, and can by itself fail a check.", "The shortest contact between the crystal's layers is La–La, which may be partly a chemical bond, unlike those in the van der Waals crystals of our tests.", "The remaining notes are on the crystal's structure and ground state.", "The magnetic order is undecided, since the lowest states are too close to rank with confidence."]}, "run_times": {"this_property": ["r²SCAN+rVV10 single point, 4 runs (7 atoms, 845 k-points, spin-polarised): 35 to 56 s each on 16 vCPUs (AMD EPYC), summing to 2.9 min.", "r²SCAN+rVV10 single point, 4 runs (7 atoms, 169 k-points, spin-polarised, cell with vacuum): 32 to 68 s each on 16 vCPUs (AMD EPYC), summing to 3.1 min.", "r²SCAN+rVV10 relaxation in a fixed cell, 6 runs (7 atoms, 169 k-points, spin-polarised, cell with vacuum): from 69 s to 3.0 min (both of those: 5 steps) on 16 vCPUs (AMD EPYC), summing to 11 min.", "r²SCAN+rVV10 single point with band energies, 2 runs (7 atoms, 169 k-points, bands at 100 k-points, spin-polarised, cell with vacuum): 45 to 64 s each on 16 vCPUs (AMD EPYC).", "Together these used 5.1 vCPU-hours."]}}